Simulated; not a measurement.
{"formula": "SrGe5Br12", "space_group": "C2/m", "property": "spin–orbit splittings at the band edges", "method": {"name": "r²SCAN with spin–orbit coupling", "program": "dft", "known_error": "In our tests on 11 semiconductors with no atom heavier than tellurium, r²SCAN's split-off energies were typically 5% under the measured ones (in Carrier and Wei, arXiv:cond-mat/0403409), while its gaps are usually too narrow, and its spin splittings have had only one test against measurement (Sakano et al., arXiv:1205.3005)."}, "notes": ["The bands, and so the gap, were made self-consistent with spin–orbit coupling, with no atom moved.", "The crystal has an inversion, which with time reversal keeps every level twofold, so no band's spins are split.", "The remaining notes are on the crystal's structure and ground state.", "The gap of a halide in r²SCAN+rVV10 is typically 25 to 35% too narrow, by our tests."], "values": {"r²SCAN_gap_without_the_coupling_eV": 2.45, "r²SCAN_gap_with_the_coupling_eV": 2.42, "valence_top_at": "Γ", "conduction_bottom_at": "Γ", "valence_spin_splitting_meV": 0, "valence_spin_splitting_coefficient_α_eV_Å": 0, "conduction_spin_splitting_meV": 0, "conduction_spin_splitting_coefficient_α_eV_Å": 0}, "structure": {"cell": {"a": 7.063, "b": 12.235, "c": 12.833, "beta": 100.57}, "sites": [["Sr", "2a", 0, 0, 0], ["Ge", "2d", 0, 0.5, 0.5], ["Ge", "4g", 0, 0.3333, 0], ["Ge", "4h", 0, 0.167, 0.5], ["Br", "4i", 0.1256, 0, 0.3742], ["Br", "4i", 0.3129, 0, 0.8694], ["Br", "8j", 0.125, 0.3329, 0.3764], ["Br", "8j", 0.2217, 0.1783, 0.1305]], "relaxed_in": "r²SCAN+rVV10", "starting_structure": "a calculated one from the Alexandria database"}, "ground_state": {"method": "r²SCAN+rVV10", "program": "dft", "energy_above_hull_meV_per_atom": 31, "magnetic_order": "none"}, "notes_on_the_results": {"notes": ["Without the coupling, neither edge is a threefold level that lies clear of the other bands, so no split-off energy is given."]}, "run_times": {"this_property": ["r²SCAN single point (18 atoms, 24 k-points): 23 s on 4 vCPUs (Intel Xeon).", "r²SCAN single point (18 atoms, 75 k-points): 13 s on 16 vCPUs (Intel Xeon).", "r²SCAN single point with band energies, 2 runs (18 atoms, 24 k-points): 12 s (bands at 37 k-points) and 20 s (bands at 55 k-points) on 16 vCPUs (Intel Xeon).", "r²SCAN+SOC single point with band energies (18 atoms, 24 k-points, with a search for the band edges over many further k-points): 35 s on 16 vCPUs (Intel Xeon).", "Together these used 23 vCPU-minutes."]}}